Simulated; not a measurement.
{"formula": "Ba3Ni2P4", "space_group": "C2/m", "property": "relaxed structure and formation energy", "method": {"name": "r²SCAN", "program": "dft", "known_error": "On compounds other than oxides and halides in our tests, it missed measured formation enthalpies by 0.06 eV per atom and volumes by 1.6% on average. Its competing phases and elements may have used any of our builds. Put on one zero, their energies agreed within 0.13 meV per atom in nine of ten, but about one magnetic run in fifty ended in another state."}, "notes": ["A learned potential took the relaxation's first steps, and DFT finished it. No distortion of lower symmetry was looked for, except any that an order of spins or orbitals brings, so the crystal may be unstable against one.", "The hull is built from a list of measured and predicted phases of these elements, in the same method. Most of those were relaxed by a learned potential and then loosely by DFT, which in a few left the potential's cell as it was.", "In our tests the cohesive energies of 22 transition metals missed by 0.4 eV per atom on average, and a compound carries its elements' errors in proportion.", "The states at the Fermi level are averaged over about 0.1 eV.", "A label such as Ba1 counts that element's sites, in the structure's order.", "The formation energy is relative to bcc Ba, ferromagnetic fcc Ni and black P (measured enthalpies usually start from red P or else from white P, which lies higher).", "Our list of phases has no other structure of this formula, so none was compared."], "structure": {"cell": {"a": 16.455, "b": 4.126, "c": 7.036, "beta": 115.52}, "sites": [["Ba", "2a", 0, 0, 0], ["Ba", "4i", 0.1492, 0, 0.5754], ["Ni", "4i", 0.3325, 0, 0.0452], ["P", "4i", 0.2061, 0, 0.1051], ["P", "4i", 0.4753, 0, 0.3259]], "relaxed_in": "r²SCAN", "before_relaxation": {"source": "a calculated one from the Alexandria database", "space_group": "C2/m", "cell": {"a": 16.511, "b": 4.155, "c": 7.087, "beta": 115.22}, "sites": [["Ba", "2a", 0, 0, 0], ["Ba", "4i", 0.1498, 0, 0.5801], ["Ni", "4i", 0.334, 0, 0.0452], ["P", "4i", 0.2059, 0, 0.1026], ["P", "4i", 0.4763, 0, 0.3271]]}}, "values": {"formation_energy_eV_per_atom": -0.932, "energy_above_hull_meV_per_atom": 108, "cohesive_energy_eV_per_atom": 4.15, "band_gap_eV": 0.0, "states_at_fermi_level_per_eV_per_atom": 0.42, "unenhanced_sommerfeld_coefficient_mJ_per_K2_per_mol_of_atoms": 0.98, "density_g_per_cm3": 5.03, "volume_Å3_per_atom": 23.95, "magnetic_order": "none", "dimensions_of_bonding": 3, "is_polar": false, "nearest_neighbours_Å": {"P–P": 2.22, "Ni–P": 2.28, "Ba–P": 3.14}, "neighbours": {"Ba1": "6 P (2 at 3.14 and 4 at 3.24 Å)", "Ba2": "8 P at 3.19 to 3.81 Å, 3 Ni (2 at 3.28 and 1 at 3.38 Å) and 1 Ba at 3.72 Å", "Ni": "4 P (2 at 2.28, 1 at 2.29 and 1 at 2.33 Å) [NiP₄, with angles of 90, 112, 120 and 130°]", "P1": "3 Ni (2 at 2.28 and 1 at 2.29 Å) and 5 Ba at 3.14 to 3.81 Å", "P2": "1 P at 2.22 Å, 1 Ni at 2.33 Å (P–P–Ni 134°) and 6 Ba (2 at 3.19, 2 at 3.24 and 2 at 3.35 Å)"}, "shortest_distances_of_other_pairs_Å": {"Ni–Ni": 3.25}, "lowest_mixture_of_other_formulas": [{"formula": "BaNi2P2", "space_group": "I4/mmm", "share_of_atoms": 0.556, "formation_energy_eV_per_atom": -0.885, "structure_is_from": "the Materials Project"}, {"formula": "BaP", "space_group": "P-62m", "share_of_atoms": 0.444, "formation_energy_eV_per_atom": -1.236, "structure_is_by_analogy": true}], "energy_above_that_mixture_meV_per_atom": 108}, "notes_on_the_results": {"notes": ["Through its 6 P, Ba1 shares faces with 4 Ba, edges with 2 Ba and 4 Ni, and corners with 12 Ba (Ba–P–Ba 115 to 149°) and 2 Ni. Through its 8 P, Ba2 shares faces with 5 Ba and 3 Ni, edges with 6 Ba, and corners with 8 Ba and 7 Ni. Through its 4 P, Ni shares faces with 3 Ba, edges with 2 Ba and 2 Ni, and corners with 8 Ba and 2 Ni (Ni–P–Ni 130°).", "No lower state came from starting with parallel or opposed spins."]}, "run_times": {"relaxation_and_ground_state": ["The learned potential PET-OMat, first guess at the structure, which DFT may not use (9 atoms): 9 s on 4 vCPUs (AMD EPYC).", "r²SCAN single point, 5 runs (9 atoms): from 6 s (160 k-points, light settings) to 10 s (200 k-points, light settings) on 4 vCPUs (AMD EPYC), summing to 42 s.", "r²SCAN single point, 9 runs: from 4 s (9 atoms, 160 k-points, spin-polarised, light settings) to 20 s (18 atoms, 120 k-points, spin-polarised, light settings) on 16 vCPUs (AMD EPYC), summing to 94 s.", "r²SCAN relaxation (9 atoms, 200 k-points, 6 steps): 17 s on 16 vCPUs (AMD EPYC).", "r²SCAN single point with band energies (9 atoms, 240 k-points, bands at 282 k-points): 7 s on 16 vCPUs (AMD EPYC).", "Together these used 35 vCPU-minutes."]}}